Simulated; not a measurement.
{"formula": "AgInSe2", "space_group": "I-42d", "property": "point defect", "of": {"defect": "In on Ag's site"}, "method": {"name": "r²SCAN+rVV10 supercell at one k-point, searched from several starting structures in PBEsol, corrected for its size, and set against HSE06's band edges", "program": "VASP 6.6.1, with our DFT code for the band edges and the permittivity, and pydefect 0.10.1 for the correction", "known_error": "This sort of defect wasn't checked systematically, but donors' levels deeper than 0.1 eV were 0.4 eV from measured ones on average, and anion vacancies' 0.6 eV; formation energies were 0.5 eV off for Schottky and Frenkel pairs, nearly all in halides, and a like calculation of neutral oxygen vacancies was 0.8 eV off."}, "notes": ["Charges from +2 to 0 were calculated, in a supercell of 48 atoms whose images lie 11.3 Å apart. There, at one mean-value k-point, away from Γ, VASP relaxed eight defect structures with PBEsol, and then, with r²SCAN+rVV10, the best at each charge that the defect held. A relaxation stops, often at its first step in the second functional, once it is predicted to gain under 4 meV more in the first or 8 meV in the second, and that gain is counted. One that runs out of steps may have up to 50 meV left. The size correction (after Kumagai and Oba) uses a static permittivity of 10.5 to 11.1 by axis, from our DFT code's perturbation theory with r²SCAN. That functional gives this crystal a direct gap of only 0.41 eV, so the permittivity is a rough one, from a coarse k-mesh that avoids the points of high symmetry.", "The remaining notes are on the crystal's structure and ground state.", "r²SCAN+rVV10 puts Cu's and Ag's filled d levels too high, so such a compound's gap is typically 0.6 to 1.1 eV too narrow, and can close."], "caution": "Some of these results are doubtful; see the notes after them.", "values": {"host_band_gap_eV": 0.93, "stable_charges": [2, 1, 0], "further_charges_may_be_stable": true, "transition_levels": [{"charges": "+2/+1", "above_valence_band_eV": 0.89, "below_conduction_band_eV": 0.04, "kind": "shallow donor"}, {"charges": "+1/0", "above_valence_band_eV": 0.92, "below_conduction_band_eV": 0.01, "kind": "shallow donor"}], "formation_energy_with_fermi_level_at_valence_band_top_eV": {"+2": -0.72, "+1": 0.17, "0": 1.09}, "formation_energy_with_fermi_level_in_mid_gap_eV": 0.21, "growth_for_these_energies": {"favours_the_defect": "most", "chemical_potentials_from_elements_at_0_K_eV": {"In": -0.82, "Ag": 0.0}, "in_equilibrium_with": ["elemental Ag", "solid AgIn₃Se₅ (structure by analogy)"]}, "opposite_growth": {"chemical_potentials_from_elements_at_0_K_eV": {"In": -1.73, "Ag": -0.16}, "in_equilibrium_with": ["solid Ag₂Se from the Materials Project", "solid AgSe₂ (structure by analogy)"], "adds_to_formation_energy_eV": 0.75}}, "structure": {"cell": {"a": 6.117, "c": 11.803}, "sites": [["Ag", "4a", 0, 0, 0], ["In", "4b", 0, 0, 0.5], ["Se", "8d", 0.2555, 0.25, 0.125]], "relaxed_in": "r²SCAN+rVV10", "starting_structure": "a measured one from the Crystallography Open Database"}, "ground_state": {"method": "r²SCAN+rVV10", "program": "our DFT code", "energy_above_hull_meV_per_atom": 0, "magnetic_order": "none"}, "notes_on_the_results": {"notes": ["Aligned by the mean electrostatic potential, HSE06's valence-band top lies 0.35 eV below r²SCAN+rVV10's, and its conduction-band bottom 0.24 eV above r²SCAN+rVV10's, whose gap is 0.35 eV with the supercell's settings. Unless it is said below, a deep level stays put while those edges move, so its depth changes by that edge's shift.", "The level (+2/+1) is shallow: no deeper state of its electron was found by a search that began in PBEsol, and a hydrogen-like model with a calculated band mass of 0.09 free-electron masses binds it by roughly 0.043 eV. The level (+1/0) is shallow: no deeper state of its electron was found by a search that began in PBEsol, and a hydrogen-like model with a calculated band mass of 0.09 free-electron masses binds it by roughly 0.011 eV.", "At a charge of +2, it has 4 Se at 2.61 Å, where Ag had 4 Se at 2.64 Å.", "No run was made at a negative charge, since the search stops where PBEsol shows no level of the defect's own for more electrons, so such a state isn't ruled out.", "With the Fermi level less than 0.36 eV above the valence-band top its energy is below zero, so it would form until it had pushed the Fermi level back.", "Places off the site weren't searched at a charge of +2, and so small an ion may lie lower at one. Only the nearest neighbours are listed, so longer bonds may be left out."]}, "run_times": {"this_property": ["Our DFT code, r²SCAN single point, 2 runs (8 atoms): 8 s (75 k-points) and 14 s (200 k-points) on 4 vCPUs.", "Our DFT code, r²SCAN single point with band energies, 3 runs (8 atoms, 5×5×5 k-mesh): from 10 s (bands at 3 k-points) to 20 s (bands at 70 k-points) on 4 vCPUs (AMD EPYC), summing to 40 s.", "Our DFT code, HSE06 single point, 2 runs (8 atoms, 75 k-points): 35 to 37 s each on 16 vCPUs (AMD EPYC).", "Our DFT code, r²SCAN DFPT permittivity and Born charges with their ground state (8 atoms, 75 k-points): 2.3 min on 16 vCPUs (AMD EPYC).", "Our DFT code, r²SCAN DFPT Γ-point phonons with their ground state (8 atoms, 75 k-points): 11 min on 16 vCPUs (AMD EPYC).", "pydefect, finite-size charge corrections, 6 runs: 2 to 3 s each on 4 vCPUs, summing to 14 s.", "Its runs, timed or not, include those on the perfect crystal, and any on an element, but not those behind its hull of competing phases."]}}